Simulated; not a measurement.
{"film": "amorphous Zr₂Al₂O₇", "guest": "Sr", "charge": "+2", "method": "Plane-wave PAW DFT in our DFT code, at Γ, in fixed periodic cells with one added atom of the guest. Many starts were proposed by a learned potential, and r²SCAN found every structure here, with a cutoff of 330 eV, coarse grids and a held total spin. Energies are single points at those structures, with a free spin and the program's search for lower electronic states, in r²SCAN, r²SCAN+rVV10 and PBEsol at 570 eV, and in HSE06 and DD-PBE0 at 510 eV. (The cutoffs are smooth, and the program's warnings quote their upper ends, 10% higher.) Another method may prefer another site, spin or path than r²SCAN's. DD-PBE0 is PBE0 with 1/ε∞ of exact exchange, here 0.26. A full shell with a wide gap was tested for a magnetic state only in r²SCAN. There is no spin–orbit coupling, and no thermal or zero-point term. A cell's highest filled and lowest empty Kohn–Sham levels are given where they lie at the guest, shifted for its images, which can put them outside the gap.", "cells": "The film is modelled by 6 periodic cells, with no surface, which were chosen from 8 for a low energy and a wide gap. First the learned potential PET-MAD-S 1.6 quenched them from the melt at a median rate of about 60 K/ps, with springs to keep hot anions from pairing. r²SCAN, in an earlier build of our DFT code, then aged each by keeping whichever of over 100 local disturbances lowered it, and r²SCAN+rVV10 relaxed it to zero stress. This record uses 2 of them.", "check_against_measurements": "This film and charge haven't been checked. In the method's main check, which it missed, singly charged ions' barriers in SiO₂ and As₂Se₃ were about a quarter too low. Six looser comparisons were from 56% too low to 31% too high, and four disputed or doubtful measurements were missed by factors of 2 to 9.", "known_errors": "Cells' barriers scatter by a median 21% of their mean. A missed chain leaves a barrier too high, and a missed site too low. Searched twice as hard from another seed, 11 barriers under 2.8 eV moved by a mean of 7% (37% at worst). Higher ones are usually too high: 11 moved by a mean of 12% (39% at worst), mostly downwards. The RPA, at r²SCAN's structures, differed from 113 full shells' barriers by a mean of 4%, and VASP's r²SCAN from 14 barriers by 1%. In cells four times as large, 9 barriers at charge +1 moved by a mean of 1.4%, and 3 other saddles weren't found again. Real films have rarer and deeper traps, and other defects, than a few small cells do.", "film_alone": {"atoms_in_a_cell": {"Al": 20, "O": 70, "Zr": 20}, "density_g_per_cm3": 4.74, "r²SCAN_permittivity_at_Γ_as_a_median_of_three_cells": {"static": 15.85, "optical": 3.91}, "gap_at_Γ_eV": {"r²SCAN": 4.27, "r²SCAN+rVV10": 4.26, "PBEsol": 3.74, "HSE06": 5.4, "DD-PBE0": 6.26}}, "definitions": "A cell's barrier is the highest top on the lowest chain of hops found that takes the guest from its lowest site to a site at least 10 Å away, and counts from the lowest site. The search, in r²SCAN, pulled the guest from the low sites in many directions, ran elastic bands between some of them, converged the saddles that mattered, and relaxed to both sides of each. The other methods were run only at the first site and r²SCAN's one or two highest tops, so they can miss their own highest. It's that atom's own barrier, with no field and no other defect. The charge is the whole cell's, and the barrier has no correction for its images. The film's strain energy is that of its atoms as they stand, with the guest taken away, over the untouched film. Its lasting change compares the last site with the first, each emptied and relaxed. Two of the film's atoms count as bonded up to 0.33 Å over their covalent radii's sum, unless both are Si, Ge, B or P and they share two or more N, O or C neighbours. A bond is listed as broken or made only if their distance also changes by over 0.5 Å, and a metal's contacts with metals, Si or Ge aren't listed.", "this_charge's_mean_energy_over_the_stablest_at_mid-gap_eV": {"r²SCAN": 0.0, "HSE06": 0.0}, "mean_barrier_eV": {"r²SCAN": 6.02, "r²SCAN+rVV10": 6.06, "PBEsol": 5.78, "HSE06": 5.72, "DD-PBE0": 5.72}, "methods_spread_percent_of_r²SCAN's": 6, "methods_agree_on_the_cells'_order": true, "rates": {"about": "log₁₀ of the rate a second of such a move, from each method's mean barrier, with an assumed prefactor of 10¹³ a second, no field, and the film and the charge unchanged. An error of 0.2 eV is 1.5 powers of ten at 400 °C.", "100 °C": {"r²SCAN": -68.3, "r²SCAN+rVV10": -68.8, "PBEsol": -65.1, "HSE06": -64.3, "DD-PBE0": -64.3, "r²SCAN's_slowest_and_fastest_cells": [-75.5, -61.0]}, "400 °C": {"r²SCAN": -32.1, "r²SCAN+rVV10": -32.4, "PBEsol": -30.3, "HSE06": -29.8, "DD-PBE0": -29.8, "r²SCAN's_slowest_and_fastest_cells": [-36.1, -28.0]}}, "by_cell": {"cell 1": {"search": "23 paths that a learned potential proposed, 611 pulls and 17 bands met 418 sites and 122 converged saddles, in 40,433 force calls, of which the last 9,528 gained little or nothing. It had gone on from a lower site that was found after it first ended.", "barrier_eV": {"r²SCAN": 6.55, "r²SCAN+rVV10": 6.63, "PBEsol": 6.26, "HSE06": 6.19, "DD-PBE0": 6.19, "r²SCAN in VASP 6.6.1": 6.56}, "r²SCAN": {"lowest_site": {"film's_bonds_changed": {"broken": {"Al–O": 17, "Zr–O": 23}, "made": {"Al–O": 24, "Zr–O": 25}}, "neighbours_Å": "O 2.40, O 2.44, O 2.63, O 2.68, O 2.69, O 2.73, O 2.85, O 2.89, O 3.16", "guest's_Bader_charge_e": 1.64, "cell's_moment_μB": 0, "film's_strain_energy_eV": 1.97, "atoms_within_3.6_Å_of_the_guest_xyz": "O -1.27 1.69 -1.13; O 1.44 0.57 1.89; O -1.56 -1.09 -1.82; O 1.84 1.50 -1.23; O -2.67 -0.06 0.33; O -0.77 -2.62 0.01; O -0.68 -0.84 2.63; O 2.74 -0.92 -0.14; Al 3.01 0.85 -0.05; Al -2.63 0.60 -1.61; O -1.59 1.73 2.11; O 0.41 3.21 0.73; Al 1.34 2.39 2.05; O 1.29 -2.52 2.01; Zr -2.80 -2.08 -0.39; Al -0.60 2.14 -2.73; O 0.51 0.89 -3.38"}, "highest_top": {"distance_from_the_lowest_site_Å": 6.3, "film's_bonds_changed_since_then": {"broken": {"Al–O": 12, "Zr–O": 3}, "made": {"Al–O": 6, "Zr–O": 4}}, "neighbours_Å": "O 2.37, O 2.42, O 2.42, O 2.47, O 2.57, O 2.69, Zr 2.78, O 2.90, O 2.91, O 3.07", "guest's_Bader_charge_e": 1.52, "cell's_moment_μB": 0, "film's_strain_energy_eV": 5.32, "atoms_within_3.6_Å_of_the_guest_xyz": "O 1.96 0.79 -1.08; O -0.38 -0.87 2.22; O -0.22 2.09 -1.21; O -1.21 1.66 1.37; O -1.45 -1.81 -1.12; O -2.51 -0.67 0.70; Al 2.38 -0.96 -1.01; Zr -1.05 -2.37 0.99; O 1.16 -2.04 -1.72; O 1.04 -2.55 0.93; Al -1.47 0.42 2.62; O 1.64 1.81 1.86; Zr 1.54 2.66 0.11; O 2.86 -0.87 0.72; Zr -2.11 2.26 -0.28; O -2.88 0.70 -1.43; Al -3.12 -1.08 -0.94; O 0.71 -0.17 -3.43; Zr -0.54 -1.88 -3.00"}, "hops": [{"top_eV": 3.52, "neighbours_at_the_top_Å": "O 2.25, O 2.29, O 2.36, O 2.45, O 2.51, O 2.95", "next_site_eV": 2.09, "neighbours_there_Å": "O 2.35, O 2.39, O 2.41, O 2.50, O 2.60, O 2.69, O 2.71, O 2.76", "guest_moves_Å": 4.5, "film's_largest_move_Å": 2.1, "lesser_sites_passed": 3}, {"top_eV": 4.27, "neighbours_at_the_top_Å": "O 2.24, O 2.29, O 2.40, O 2.53, O 2.61, O 2.92, O 3.17", "next_site_eV": 3.23, "neighbours_there_Å": "O 2.31, O 2.34, O 2.34, O 2.35, O 2.41, O 2.71, O 2.99, O 3.11", "guest_moves_Å": 0.4, "film's_largest_move_Å": 1.8, "lesser_sites_passed": 3}, {"top_eV": 4.59, "neighbours_at_the_top_Å": "O 2.15, O 2.35, O 2.36, O 2.36, O 2.57, Al 2.67, O 2.73", "next_site_eV": 3.86, "neighbours_there_Å": "O 2.22, O 2.43, O 2.47, O 2.49, O 2.63, O 2.64, O 2.71, Al 2.73, O 2.95", "guest_moves_Å": 3.2, "film's_largest_move_Å": 1.0, "lesser_sites_passed": 1}, {"top_eV": 6.55, "neighbours_at_the_top_Å": "O 2.37, O 2.42, O 2.42, O 2.47, O 2.57, O 2.69, Zr 2.78, O 2.90, O 2.91, O 3.07", "next_site_eV": 5.19, "neighbours_there_Å": "O 2.32, O 2.37, O 2.40, O 2.42, O 2.55, O 2.64, O 2.66, O 2.84, O 3.01, O 3.05", "guest_moves_Å": 3.8, "film's_largest_move_Å": 0.7}, {"top_eV": 6.46, "neighbours_at_the_top_Å": "O 2.29, O 2.32, O 2.45, O 2.48, O 2.49, O 2.49, O 2.69, Zr 2.86, Zr 2.92", "next_site_eV": 2.24, "neighbours_there_Å": "O 2.29, O 2.32, O 2.34, O 2.35, O 2.44, O 2.50, O 2.93", "guest_moves_Å": 3.0, "film's_largest_move_Å": 1.7, "lesser_sites_passed": 1}, {"top_eV": 5.71, "neighbours_at_the_top_Å": "O 2.16, O 2.20, O 2.33, O 2.39, O 2.44, Al 2.67, O 2.95, O 2.98", "next_site_eV": 3.78, "neighbours_there_Å": "O 2.32, O 2.34, O 2.36, O 2.44, O 2.50, O 2.65, Zr 2.88, Zr 2.92, O 2.99, O 3.00", "guest_moves_Å": 4.7, "film's_largest_move_Å": 0.6, "lesser_sites_passed": 1}], "film's_bonds_changed_at_the_end": {"broken": {"Al–O": 4, "Zr–O": 1}, "made": {"Al–O": 3, "Zr–O": 2}}, "lasting_change_in_the_film_eV": -0.62}}, "cell 2": {"search": "3 paths that a learned potential proposed, 164 pulls and 10 bands met 107 sites and 21 converged saddles, in 9,107 force calls, of which the last 4,691 gained little or nothing.", "barrier_eV": {"r²SCAN+rVV10": 5.49, "PBEsol": 5.29, "HSE06": 5.25, "DD-PBE0": 5.25}, "r²SCAN": {"lowest_site": {"film's_bonds_changed": {"broken": {"Al–O": 3, "Zr–O": 4}, "made": {"Al–O": 5, "Zr–O": 4}}, "neighbours_Å": "O 2.38, O 2.47, O 2.55, O 2.56, O 2.61, O 2.73, O 2.77, O 3.01, O 3.02", "guest's_Bader_charge_e": 1.62, "cell's_moment_μB": 0, "film's_strain_energy_eV": 2.52, "atoms_within_3.6_Å_of_the_guest_xyz": "O -1.43 1.48 1.20; O -0.60 -2.28 -0.74; O -0.17 2.22 -1.24; O 1.80 -0.24 1.81; O -0.89 -1.03 2.23; O -2.65 -0.64 -0.13; O 2.37 1.44 -0.17; O -0.73 0.13 -2.91; O 1.73 -0.39 -2.45; Al -0.96 2.97 0.37; Zr 0.39 -1.93 -2.53; O 0.87 3.11 0.77; Zr -2.64 0.27 2.03; Al 1.62 2.93 -0.94; Al 3.11 -1.19 1.14; Al 0.81 1.04 -3.28; Zr 2.38 1.90 1.89"}, "highest_top": {"distance_from_the_lowest_site_Å": 2.4, "film's_bonds_changed_since_then": {"broken": {"Al–O": 7, "Zr–O": 9}, "made": {"Al–O": 3, "Zr–O": 11}}, "neighbours_Å": "O 2.19, O 2.22, O 2.35, O 2.40, O 2.79, Zr 2.86, O 3.07, O 3.16", "guest's_Bader_charge_e": 1.54, "cell's_moment_μB": 0, "lowest_empty_level": {"over_the_film's_valence_edge_eV": 3.73, "share_on_the_guest": 0.14}, "film's_strain_energy_eV": 5.38, "atoms_within_3.6_Å_of_the_guest_xyz": "O 0.13 0.46 -2.14; O -0.15 -1.98 0.98; O -0.71 0.36 2.21; O -1.17 2.02 -0.57; O 2.52 -0.12 1.20; Zr 1.32 1.21 2.24; Al 0.27 -2.89 -0.41; Al -0.15 2.14 -2.03; O 1.52 -2.24 -1.45; O -3.05 0.23 0.78; O -2.64 0.05 -1.88; Al -2.89 1.39 -0.56; Zr 1.59 -0.67 -2.79; O 0.83 2.94 1.20; Zr -1.32 -1.66 2.58; O 1.40 2.77 -1.46; Al -1.09 3.17 0.86; O 2.90 0.54 -1.97"}, "hops": [{"neighbours_at_the_top_Å": "O 2.19, O 2.22, O 2.35, O 2.40, O 2.79, Zr 2.86, O 3.07, O 3.16", "next_site_eV": 2.13, "neighbours_there_Å": "O 2.28, O 2.39, O 2.44, O 2.50, O 2.51, O 2.59, O 2.61, O 3.13", "guest_moves_Å": 5.7, "film's_largest_move_Å": 2.0, "lesser_sites_passed": 7}, {"top_eV": 4.51, "neighbours_at_the_top_Å": "O 2.32, O 2.37, O 2.50, O 2.55, O 2.58, O 2.60, O 2.67, Al 2.77, O 2.79, O 3.10", "next_site_eV": 4.04, "neighbours_there_Å": "O 2.28, O 2.32, O 2.37, O 2.39, O 2.43, O 2.62, O 2.97", "guest_moves_Å": 1.0, "film's_largest_move_Å": 2.5, "lesser_sites_passed": 3}, {"top_eV": 4.53, "neighbours_at_the_top_Å": "O 2.19, O 2.28, O 2.29, O 2.64, O 2.65, O 2.90", "next_site_eV": 1.78, "neighbours_there_Å": "O 2.25, O 2.32, O 2.43, O 2.46, O 2.62, O 2.69, O 2.96, O 2.98", "guest_moves_Å": 2.7, "film's_largest_move_Å": 1.4}, {"top_eV": 4.53, "neighbours_at_the_top_Å": "O 2.31, O 2.33, O 2.39, O 2.40, O 2.46, O 2.47, O 2.73, O 2.92", "next_site_eV": 3.38, "neighbours_there_Å": "O 2.27, O 2.37, O 2.43, O 2.48, O 2.50, Al 2.59, O 2.71, O 2.82, O 2.85, O 3.13, O 3.16", "guest_moves_Å": 1.1, "film's_largest_move_Å": 2.3, "lesser_sites_passed": 1}, {"top_eV": 4.2, "neighbours_at_the_top_Å": "O 2.17, O 2.32, O 2.37, O 2.42, O 2.43, Al 2.69, O 3.03, O 3.18", "next_site_eV": 3.77, "neighbours_there_Å": "O 2.20, O 2.30, O 2.35, O 2.37, O 2.39, O 2.54", "guest_moves_Å": 1.5, "film's_largest_move_Å": 1.6, "lesser_sites_passed": 2}, {"top_eV": 4.82, "neighbours_at_the_top_Å": "O 2.14, O 2.38, O 2.38, O 2.51, O 2.53, O 2.67, Zr 2.80", "next_site_eV": 2.68, "neighbours_there_Å": "O 2.37, O 2.42, O 2.43, O 2.44, O 2.51, O 2.60, O 2.61, O 2.96, O 3.17", "guest_moves_Å": 3.4, "film's_largest_move_Å": 1.1}], "film's_bonds_changed_at_the_end": {"broken": {"Al–O": 10, "Zr–O": 5}, "made": {"Al–O": 6, "Zr–O": 9}}, "lasting_change_in_the_film_eV": -0.94}}}, "run_times": ["further relaxations at one charge, in r²SCAN at the searches' cutoff, in our DFT code, 2 runs (111 atoms): 71 to 73 s each on one H100.", "a stretch of the search for hops, in r²SCAN at the searches' cutoff, in our DFT code, 7 runs (111 atoms): 296 to 1,645 s each on one H100.", "searches for saddles and their ends with a learned potential, and not DFT, 6 runs (111 atoms): 698 to 894 s each on one shared H100.", "saddles from proposed paths, in r²SCAN at the searches' cutoff, in our DFT code, 3 runs (111 atoms): 103 to 267 s each on one H100.", "bands that could complete a lower chain, in r²SCAN at the searches' cutoff, in our DFT code (111 atoms): 32 s on one H100.", "relaxations of the film with the guest taken out, in r²SCAN at the searches' cutoff, in our DFT code, 3 runs (110 atoms): 156 to 610 s each on 4 vCPUs (AMD EPYC 9755).", "single points in r²SCAN, with the search for lower states, in our DFT code, 9 runs (110 to 111 atoms): 71 to 634 s each on 8 vCPUs (AMD EPYC 9755).", "single points in r²SCAN, then r²SCAN+rVV10, then PBEsol, with the search for lower states, in our DFT code, 5 runs (111 atoms): 104 to 308 s each on 8 vCPUs (AMD EPYC 9755).", "single points in HSE06, then DD-PBE0, with the search for lower states, in our DFT code, 5 runs (111 atoms): 15 to 24 s each on one H100."]}